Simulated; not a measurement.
{"formula": "Ba3Zn2As2P2", "space_group": "C2/m", "property": "Bader charges", "method": {"name": "r²SCAN+rVV10, with Bader's analysis of the density", "program": "our DFT code", "known_error": "In our tests on over 100 crystals, our DFT code's and VASP's mean charges of an element differed by 0.01 e in the median, and by about 0.3 e at most, in perchlorates, where our DFT code's match a calculation with all the electrons."}, "notes": ["A Bader charge is not an oxidation state: in a salt it's usually smaller, and in an alloy it also counts how the atoms share the space.", "Our own script averages the atoms' charges, and gives any maximum of the density on a bond between two like atoms of a non-metal or metalloid to those atoms.", "Electrons between the atoms, as in an electride, count as an atom's unless the density has a maximum there."], "caution": "The crystal's structure or ground state is in some doubt; see the notes after the results.", "structure": {"cell": {"a": 16.583, "b": 4.376, "c": 7.183, "beta": 113.22}, "sites": [["Ba", "2a", 0, 0, 0], ["Ba", "4i", 0.1473, 0, 0.5812], ["Zn", "4i", 0.3264, 0, 0.0355], ["As", "4i", 0.4881, 0, 0.3199], ["P", "4i", 0.2063, 0, 0.1562]], "relaxed_in": "r²SCAN+rVV10", "starting_structure": "a calculated one, made by putting other elements into a structure from the Materials Project or the Crystallography Open Database and relaxing it with the learned potential PET-OMat"}, "values": {"mean_charges_e": {"Ba": 1.31, "Zn": 0.48, "As": -1.09, "P": -1.37}, "mean_basin_volumes_Å3": {"Ba": 27.2, "Zn": 15.6, "As": 31.6, "P": 31.9}}, "ground_state": {"method": "r²SCAN+rVV10", "program": "our DFT code", "energy_above_hull_meV_per_atom": 27, "magnetic_order": "none"}, "notes_on_the_results": {"notes": ["The remaining notes are on the crystal's structure and ground state.", "The ground state's bands, in r²SCAN+rVV10, touch or overlap only slightly, and that functional can close a real gap."]}, "run_times": {"this_property": ["Our DFT code, r²SCAN+rVV10 single point with Bader charges (9 atoms, 160 k-points): 35 s on 4 vCPUs (AMD EPYC)."]}}